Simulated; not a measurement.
{"formula": "SrC2O2N2", "space_group": "R3c", "property": "point defect", "of": {"defect": "N vacancy", "site": ["N", "18b", 0.0442, 0.1306, 0.3827]}, "method": {"name": "r²SCAN supercell at one k-point, searched from several starting structures in PBEsol, corrected for its size, and set against HSE06's band edges", "program": "VASP 6.6.1, with our DFT code for the band edges and the permittivity, and pydefect 0.10.1 for the correction", "known_error": "Seven anion vacancies' levels were 0.6 eV from measured ones on average; formation energies were 0.5 eV off for Schottky and Frenkel pairs, nearly all in halides, and a like calculation of neutral oxygen vacancies was 0.8 eV off."}, "notes": ["The remaining notes are on the crystal's structure and ground state.", "The gap in r²SCAN is typically 20 to 30% too narrow, by our tests."], "caution": "Some of these results are doubtful; see the notes after them.", "values": {"host_band_gap_eV": 5.38, "stable_charges": [1, 0, -1], "transition_levels": [{"charges": "+1/0", "above_valence_band_eV": 2.93, "below_conduction_band_eV": 2.45}, {"charges": "0/-1", "above_valence_band_eV": 4.25, "below_conduction_band_eV": 1.13}], "formation_energy_with_fermi_level_at_valence_band_top_eV": {"+1": -0.92, "0": 2.01, "-1": 6.26}, "formation_energy_with_fermi_level_in_mid_gap_eV": 1.77, "growth_for_these_energies": {"chemical_potentials_from_elements_at_0_K_eV": {"N": -0.04}, "in_equilibrium_with": ["elemental C", "solid SrCN₂ from the Materials Project", "solid SrCO₃ from the Materials Project"]}, "unpaired_electrons": {"+1": 0, "0": 1, "-1": 0}, "capture_of_a_carrier": {"charge_before": 0, "captures": "hole", "zero_phonon_line_eV": 2.93, "relaxation_energy_eV": 1.07, "mean_phonon_energy_meV": 130, "huang_rhys_factor": null, "classical_barrier_to_nonradiative_capture_eV": 0.81, "emission_peak_if_radiative_eV": 1.86, "emission_width_at_300_K_eV": 0.88}}, "structure": {"cell": {"a": 11.914, "c": 12.56}, "sites": [["Sr", "18b", 0.0049, 0.3573, 0], ["C", "18b", 0.1204, 0.022, 0.1416], ["C", "18b", 0.1263, 0.0423, 0.8811], ["O", "18b", 0.141, 0.4278, 0.8132], ["O", "18b", 0.1704, 0.4175, 0.5421], ["N", "18b", 0.023, 0.1247, 0.6405], ["N", "18b", 0.0442, 0.1306, 0.3827]], "relaxed_in": "r²SCAN", "starting_structure": "a measured one from the Crystallography Open Database"}, "ground_state": {"method": "r²SCAN", "program": "our DFT code", "energy_above_hull_meV_per_atom": 0, "magnetic_order": "none"}, "notes_on_the_results": {"notes": ["Charges from +3 to −1 were calculated, in a supercell of 84 atoms whose images lie 10.8 Å apart. There, at one mean-value k-point, away from Γ, VASP relaxed 13 defect structures with PBEsol, and then, with r²SCAN, the best at each charge that the defect held. A relaxation stops, often at its first step in the second functional, once it is predicted to gain under 4 meV more in the first or 8 meV in the second, and that gain is counted. One that runs out of steps may have up to 50 meV left. The size correction (after Kumagai and Oba) uses a static permittivity of 8.8 to 8.9 by axis. Of two sites it is on the one that is lowest at a charge of +3, by 0.14 eV in PBEsol. Its other charges were started only there, and on another site its levels may differ.", "Aligned by the mean electrostatic potential, HSE06's valence-band top lies 0.54 eV below r²SCAN's, and its conduction-band bottom 0.39 eV above r²SCAN's, whose gap is 4.45 eV with the supercell's settings. Unless it is said below, a deep level stays put while those edges move, so its depth changes by that edge's shift.", "At a charge of +1, one O atom nearby moves 1.4 Å towards the site, and then has 1 C at 1.25 Å. At a charge of 0, with one unpaired electron and 89% of the atoms' spin on three C and three O, one O atom nearby moves 1.4 Å towards the site, and then has 1 C at 1.29 Å. At a charge of −1, one O atom nearby moves 1.2 Å towards the site, and then has 1 C at 1.35 Å, while one other O atom moves 0.6 Å towards the site.", "By these energies the crystal can't form from N₂ and O₂ at 1000 K and 1 bar (−1.03 eV for N and −1.10 eV for O), so the growth that needs the least of those gases is taken, whether or not it is the best.", "At a charge of 0 the defect can capture a hole from the valence-band top, which frees 2.93 eV. The atoms then move, by 2.7 amu^½ Å in mass-weighted distance, and give 1.07 eV to phonons, so the emission peaks at 1.86 eV. Of that relaxation, 0.44 eV is the correction for the cell's size, mostly for the ions' polarisation beyond it. The motion and its forces are only those within the cell. By the forces that set off that motion, the phonons' mean energy is 130 meV, and so the Huang–Rhys factor is 8.2. That makes the band 0.88 eV wide at half its height in the cold, and 0.88 eV at 300 K. The two states' parabolas cross 0.81 eV up, which is the classical barrier to capture without light. Any error in HSE06's gap passes into these energies. Stiff modes rule the phonons' mean energy, and far softer ones the atoms' motion, so that Huang–Rhys factor can't be trusted. The hole is taken from its band's edge, though by this method it first traps itself in this crystal, by 0.55 eV, which would lower the zero-phonon line by as much. In our tests in GaN, this method's emission peaks were 0.15 to 0.9 eV too low.", "With the Fermi level less than 0.92 eV above the valence-band top its energy is below zero, so it would form until it had pushed the Fermi level back.", "Only the nearest neighbours are listed, so longer bonds may be left out. HSE06 often makes so wide a gap too narrow, by a few tenths of an eV or, in the widest, by over 2 eV, so levels may lie further from one edge or both than is given, and one just inside the true gap may be missed. The edges' error also passes into the formation energies of charged states, and of those with a shallow or localised carrier."]}, "run_times": {"this_property": ["Our DFT code, r²SCAN single point (42 atoms, 3×3×3 k-mesh): 23 s on 4 vCPUs (Intel Xeon 6975P-C).", "Our DFT code, HSE06 single point with band energies (42 atoms, 3×3×3 k-mesh, bands at 1 k-point): 2.4 min on 16 vCPUs (AMD EPYC).", "Our DFT code, r²SCAN single point with band energies (42 atoms, 54 k-points, bands at 4 k-points): 15 s on 16 vCPUs (AMD EPYC).", "Our DFT code, r²SCAN DFPT Γ-point phonons, permittivity and Born charges with their ground state (42 atoms, 3×3×3 k-mesh, further k-points of its own for the field's response): 3.0 min on 16 vCPUs (AMD EPYC).", "pydefect, finite-size charge corrections, 14 runs: 2 to 3 s each on 4 vCPUs, summing to 30 s.", "Its runs, timed or not, include those on the perfect crystal, and any on an element, but not those behind its hull of competing phases."]}}